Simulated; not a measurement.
{"material": "amorphous SiO₂/largely crystalline HfO₂ with an oxide layer of 50% Tm and 50% Zr", "family": "dipole layers between amorphous silica and largely crystalline hafnia", "design": {"dopant": "Tm", "codopant": "Zr", "share": 50}, "added_cations_1e14_per_cm2": {"Tm": 3.63, "Zr": 3.63}, "method": "Learned potentials made this structure. NEP89 quenched the two films, and PET-MAD relaxed them, and then, with every mass set to 25 u, melted the middle of the stack at 5000 K, held it at 3200 K for 4.5 ps, cooled it to 1400 K in 9 ps and then to 100 K, and relaxed it. r²SCAN in our DFT code at 500 eV (PAW, Γ point, dipole correction) then relaxed it for up to 12 steps, towards 0.12 eV/Å. Atoms tagged 0 stayed where the potentials put them, and those tagged 2 moved as one body. The undoped stacks' and crystalline oxides' values were calculated beforehand in our DFT code, with the same PAW files. A threshold shift is the vacuum step of a blank, which is the same stack with a layer of HfO₂, less this stack's. The learned potential is poor for open 4f shells, so it melted Lu in place of Tm, and only the DFT relaxation tells the two apart. There Tm is trivalent, with its 4f electrons held in the core, so their levels are left out of the gap.", "check_against_measurements": "This method missed its check: for six elements, differences between mean shifts were 0.32 V off, where 0.25 was allowed and predicting no change gives 0.44. That supports a large change's direction, and not its size. The other quantities are unchecked. No measured shift was compared for Tm. No measured shift was compared for Zr.", "limits": "There is no silicon channel, gate metal or fixed charge, and the layer was put at the interface by hand. The potentials have no explicit long-range electrostatics. PET-MAD's energies favour large dipoles more than r²SCAN's do, so it probably exaggerates differences between layers. The slab's free faces can set its gap. The melt's height is fixed by an assumed volume for each oxide, which the added thickness mostly repeats.", "note": "This is one small glass. Its step scatters from glass to glass by 0.6 to 1.2 V, depending on the layer, so only the mean of many is a prediction. A state's shares are as our DFT code divides it among the atoms, and another division would give other shares.", "caution": "Some of these results are doubtful; see the notes after them.", "zero_of_the_shifts": "The blank only adds HfO₂ to HfO₂, which should shift nothing, yet its vacuum step lies 0.26 ± 0.05 V from that of the stack with no layer, for an unknown cause. So the zero of these shifts is unsure by about that much, and those from the blank were mostly more negative than the measured ones. This layer's mean shift is negative from the blank and positive from the stack with no layer, so the calculation doesn't show which way it moves a threshold.", "threshold_shift_of_all_cells_V": {"mean": -0.135, "standard_error": 0.071, "cells": 128, "mean_from_the_stack_with_no_layer": 0.13}, "r2SCAN": {"vacuum_step_hafnia_less_silica_eV": -1.588, "slab_gap_eV": 4.022, "highest_filled_state_shares": {"O": 0.93, "Si": 0.02, "Hf": 0.01, "Tm": 0.04, "Zr": 0.0}, "lowest_empty_state_shares": {"O": 0.4, "Si": 0.0, "Hf": 0.45, "Tm": 0.0, "Zr": 0.14}, "threshold_shift_V": 0.637, "largest_force_left_eV_per_angstrom": 0.258, "dopants": {"Tm": {"effective_coordination_number": 4.68, "oxygen_bond_angstrom": 2.171, "share_of_its_oxygens_on_Si": 0.56, "share_of_its_oxygens_on_Hf": 0.61}, "Zr": {"effective_coordination_number": 5.22, "oxygen_bond_angstrom": 2.091, "share_of_its_oxygens_on_Si": 0.48, "share_of_its_oxygens_on_Hf": 0.61}}, "Si_O_Si_bridges": 38, "oxygens_on_one_Si": 20, "O_O_bonds": 0}, "structure_from_the_learned_potentials": {"cell_angstrom": [10.5, 10.5, 29.0], "elements": "O O O O Si O O Si O O O Si O O Si O O Si O O O O O O O O O O Si O Si O Si O O Si O Si O O O O Si O Si O O Si O O Si Si Si O O Si O O O O O Si Si O Si Si O Si Si Si O O O O O O O O O O Hf Hf Hf Hf Hf O Hf O O Hf Hf O O O O O O O O Hf O O O Hf Hf O Hf O O Hf Hf O Hf O O Hf O O O O O O Hf O O Hf Hf Hf O O Hf Hf Hf O Hf O O O O O O O O O O Tm O O Tm O O Zr O O Tm O Zr O Zr O Tm O O Zr O O", "tags": "0100001010110000100011001011011001110111011010101010100011111110001101102121212122212111221212222211221212211112222121111221121121112222111112211111111111111111111111", "positions_angstrom": [[1.927, 1.31, 7.704], [4.135, 6.447, 11.68], [3.949, 4.829, 5.933], [0.362, 1.265, 5.583], [1.901, 1.433, 6.071], [4.692, 8.739, 5.449], [9.796, 8.11, 15.697], [2.369, 4.428, 6.063], [5.704, 0.021, 13.83], [0.579, 6.617, 7.507], [2.363, 6.777, 9.743], [7.402, 4.878, 11.893], [9.398, 4.539, 7.284], [5.057, 4.369, 8.134], [8.849, 8.543, 6.129], [2.846, 0.21, 5.557], [2.827, 8.811, 11.328], [0.757, 1.27, 8.82], [10.086, 7.746, 5.407], [2.122, 8.178, 5.928], [4.386, 1.078, 11.903], [0.856, 6.416, 11.85], [7.41, 8.107, 5.496], [7.438, 3.297, 8.509], [5.392, 2.649, 10.091], [5.612, 6.641, 6.742], [4.756, 7.978, 9.638], [0.184, 5.187, 9.623], [5.364, 5.053, 6.703], [10.348, 5.604, 13.95], [6.957, 9.573, 14.147], [6.166, 9.104, 7.567], [8.04, 3.655, 7.032], [6.064, 4.602, 12.766], [6.932, 0.818, 11.253], [9.614, 8.912, 9.109], [9.86, 1.13, 8.016], [4.457, 1.059, 13.527], [7.74, 10.316, 15.366], [0.882, 2.236, 10.028], [2.357, 2.89, 5.509], [8.368, 9.43, 10.041], [0.602, 8.879, 15.083], [6.804, 4.389, 6.222], [5.444, 1.142, 10.68], [1.598, 4.3, 7.518], [7.892, 9.365, 12.774], [5.981, 8.136, 6.259], [0.095, 2.804, 14.077], [1.528, 5.65, 5.308], [7.365, 1.198, 16.193], [9.491, 1.085, 6.429], [6.132, 3.837, 9.294], [8.904, 10.156, 5.977], [3.611, 9.394, 7.755], [0.962, 7.053, 5.99], [3.078, 4.64, 16.442], [0.432, 10.038, 9.347], [10.322, 7.76, 10.013], [1.405, 1.063, 12.679], [6.828, 4.867, 10.346], [8.179, 10.319, 11.411], [3.528, 7.551, 10.641], [8.875, 8.168, 7.703], [4.966, 9.235, 8.646], [0.256, 5.11, 8.022], [8.059, 6.351, 12.217], [1.306, 5.619, 13.194], [3.306, 9.262, 6.155], [0.856, 6.534, 10.267], [5.143, 0.089, 9.506], [8.444, 2.309, 6.209], [2.468, 6.529, 23.63], [2.431, 10.448, 19.99], [2.464, 1.28, 23.633], [7.99, 3.063, 18.748], [5.966, 8.969, 23.688], [5.928, 4.381, 16.535], [4.213, 1.319, 21.678], [3.949, 0.19, 17.908], [9.466, 5.158, 22.158], [4.216, 2.573, 23.262], [0.717, 7.821, 23.26], [0.832, 6.645, 19.578], [7.715, 7.822, 23.26], [7.983, 5.75, 14.975], [0.738, 1.157, 19.591], [0.23, 2.791, 18.531], [7.715, 1.322, 21.678], [0.716, 2.571, 23.261], [2.127, 3.656, 17.993], [2.467, 8.97, 23.692], [2.446, 6.404, 14.028], [0.718, 4.043, 21.872], [0.712, 1.321, 21.676], [2.466, 3.721, 23.69], [9.465, 6.526, 23.63], [7.713, 6.572, 21.676], [5.76, 5.337, 19.96], [2.408, 9.559, 17.91], [5.964, 6.528, 23.63], [9.466, 3.717, 23.684], [9.526, 5.5, 20.0], [2.468, 10.408, 22.163], [9.026, 3.922, 14.621], [5.966, 1.28, 23.633], [5.966, 5.158, 22.159], [2.513, 7.827, 18.901], [6.0, 7.9, 19.828], [7.518, 1.219, 19.6], [6.178, 4.006, 18.556], [7.716, 9.295, 21.872], [5.966, 10.408, 22.163], [9.467, 8.966, 23.684], [5.967, 3.72, 23.687], [9.46, 4.345, 18.215], [4.214, 6.57, 21.673], [9.55, 0.581, 11.699], [7.446, 7.946, 17.476], [4.793, 6.761, 17.536], [5.908, 2.51, 19.876], [4.216, 4.043, 21.873], [4.216, 7.82, 23.26], [9.372, 0.365, 20.047], [5.823, 1.565, 16.448], [7.716, 2.573, 23.261], [4.212, 1.376, 19.516], [6.51, 6.475, 16.233], [4.216, 9.293, 21.874], [2.574, 5.504, 20.016], [1.478, 1.462, 14.687], [4.373, 6.867, 19.549], [9.468, 10.408, 22.161], [0.72, 9.294, 21.874], [2.466, 5.158, 22.16], [7.716, 4.044, 21.871], [5.941, 0.083, 20.031], [1.929, 8.514, 16.051], [9.797, 4.238, 16.351], [0.617, 10.343, 18.033], [2.415, 2.431, 19.618], [9.466, 1.276, 23.633], [0.715, 6.569, 21.676], [4.255, 3.126, 18.181], [3.242, 0.494, 14.403], [10.499, 2.511, 11.924], [7.64, 5.533, 18.025], [6.936, 8.027, 14.638], [3.193, 6.627, 16.001], [0.864, 5.359, 18.08], [2.306, 2.292, 16.418], [8.861, 7.166, 13.816], [8.586, 3.804, 12.359], [0.371, 8.551, 13.498], [9.112, 9.279, 17.369], [4.523, 2.654, 14.036], [4.458, 3.018, 16.06], [2.153, 4.294, 12.775], [7.766, 7.08, 19.397], [0.392, 10.473, 15.339], [1.034, 9.753, 11.747], [9.678, 7.939, 19.057], [7.99, 0.666, 17.634], [4.209, 5.197, 13.157], [4.922, 6.181, 14.831], [8.014, 2.394, 15.362]]}, "structure_after_r2SCAN": {"cell_angstrom": [10.5, 10.5, 29.0], "elements": "O O O O Si O O Si O O O Si O O Si O O Si O O O O O O O O O O Si O Si O Si O O Si O Si O O O O Si O Si O O Si O O Si Si Si O O Si O O O O O Si Si O Si Si O Si Si Si O O O O O O O O O O Hf Hf Hf Hf Hf O Hf O O Hf Hf O O O O O O O O Hf O O O Hf Hf O Hf O O Hf Hf O Hf O O Hf O O O O O O Hf O O Hf Hf Hf O O Hf Hf Hf O Hf O O O O O O O O O O Tm O O Tm O O Zr O O Tm O Zr O Zr O Tm O O Zr O O", "tags": "0100001010110000100011001011011001110111011010101010100011111110001101102121212122212111221212222211221212211112222121111221121121112222111112211111111111111111111111", "positions_angstrom": [[1.927, 1.31, 7.704], [4.079, 6.681, 11.712], [3.949, 4.829, 5.933], [0.362, 1.265, 5.583], [1.901, 1.433, 6.071], [4.692, 8.739, 5.449], [9.673, 8.19, 15.619], [2.369, 4.428, 6.063], [5.352, -0.471, 13.711], [0.579, 6.617, 7.507], [2.327, 6.771, 9.748], [7.21, 4.92, 11.916], [9.398, 4.539, 7.284], [5.057, 4.369, 8.134], [8.849, 8.543, 6.129], [2.846, 0.21, 5.557], [2.774, 8.946, 11.136], [0.757, 1.27, 8.82], [10.086, 7.746, 5.407], [2.122, 8.178, 5.928], [4.312, 0.996, 11.848], [0.842, 6.267, 11.857], [7.41, 8.107, 5.496], [7.438, 3.297, 8.509], [5.378, 2.612, 10.073], [5.612, 6.641, 6.742], [4.749, 7.954, 9.591], [0.157, 5.184, 9.619], [5.364, 5.053, 6.703], [10.258, 5.568, 13.971], [6.793, 9.469, 14.098], [6.166, 9.104, 7.567], [8.04, 3.655, 7.032], [5.891, 4.681, 12.842], [6.888, 0.8, 11.279], [9.601, 8.898, 9.131], [9.86, 1.13, 8.016], [4.193, 0.657, 13.446], [7.337, 10.363, 15.34], [0.806, 2.316, 9.958], [2.357, 2.89, 5.509], [8.328, 9.393, 10.043], [0.488, 8.958, 14.995], [6.804, 4.389, 6.222], [5.408, 1.119, 10.68], [1.598, 4.3, 7.518], [7.817, 9.354, 12.782], [5.981, 8.136, 6.259], [-0.105, 2.787, 13.919], [1.528, 5.65, 5.308], [7.174, 1.261, 16.205], [9.491, 1.085, 6.429], [6.104, 3.813, 9.285], [8.904, 10.156, 5.977], [3.611, 9.394, 7.755], [0.962, 7.053, 5.99], [2.851, 4.666, 16.538], [0.409, 10.044, 9.366], [10.301, 7.749, 10.05], [1.334, 1.332, 12.45], [6.68, 4.873, 10.366], [8.116, 10.274, 11.409], [3.473, 7.644, 10.561], [8.875, 8.168, 7.703], [4.966, 9.235, 8.646], [0.256, 5.11, 8.022], [7.928, 6.366, 12.217], [1.247, 5.648, 13.305], [3.306, 9.262, 6.155], [0.829, 6.516, 10.292], [5.158, 0.08, 9.489], [8.444, 2.309, 6.209], [2.269, 6.439, 23.499], [2.21, 10.372, 19.881], [2.264, 1.189, 23.502], [7.873, 3.039, 18.66], [5.766, 8.879, 23.557], [5.648, 4.465, 16.413], [4.013, 1.229, 21.547], [3.738, 0.218, 17.772], [9.267, 5.068, 22.027], [4.017, 2.482, 23.131], [0.518, 7.731, 23.129], [0.577, 6.715, 19.464], [7.515, 7.732, 23.129], [7.902, 5.711, 14.968], [0.556, 1.18, 19.466], [0.164, 2.94, 18.586], [7.516, 1.232, 21.546], [0.517, 2.481, 23.13], [2.035, 3.91, 18.271], [2.267, 8.879, 23.561], [2.265, 6.613, 14.103], [0.518, 3.953, 21.741], [0.513, 1.23, 21.545], [2.267, 3.63, 23.559], [9.265, 6.436, 23.499], [7.514, 6.481, 21.544], [5.612, 5.304, 19.789], [2.231, 9.561, 17.897], [5.765, 6.438, 23.499], [9.267, 3.627, 23.552], [9.314, 5.498, 19.89], [2.269, 10.318, 22.032], [8.84, 3.866, 14.54], [5.766, 1.189, 23.502], [5.766, 5.068, 22.028], [2.356, 7.754, 18.839], [5.882, 7.897, 19.818], [7.342, 1.208, 19.471], [6.046, 3.929, 18.364], [7.516, 9.204, 21.741], [5.767, 10.318, 22.031], [9.267, 8.876, 23.552], [5.767, 3.63, 23.556], [9.312, 4.341, 18.069], [4.014, 6.479, 21.542], [9.486, 0.542, 11.677], [7.334, 7.924, 17.463], [4.686, 6.85, 17.5], [5.761, 2.507, 19.796], [4.016, 3.952, 21.742], [4.016, 7.73, 23.129], [9.199, 0.337, 19.927], [5.797, 1.807, 16.889], [7.517, 2.482, 23.13], [4.081, 1.376, 19.397], [6.376, 6.472, 16.164], [4.017, 9.202, 21.742], [2.308, 5.276, 19.824], [1.38, 1.523, 14.489], [4.308, 6.897, 19.459], [9.268, 10.317, 22.029], [0.52, 9.204, 21.743], [2.267, 5.067, 22.029], [7.516, 3.954, 21.74], [5.759, 0.056, 19.887], [1.734, 8.59, 16.057], [9.683, 4.005, 16.257], [0.456, 10.395, 17.9], [2.276, 2.356, 19.621], [9.267, 1.185, 23.502], [0.516, 6.478, 21.545], [4.044, 3.171, 18.184], [2.807, 0.035, 13.989], [10.229, 2.547, 11.768], [7.49, 5.481, 17.878], [6.946, 7.952, 14.628], [2.977, 6.688, 16.107], [0.6, 5.523, 17.923], [2.268, 2.23, 16.167], [8.806, 7.145, 13.8], [8.36, 3.811, 12.333], [0.289, 8.542, 13.425], [8.986, 9.293, 17.325], [4.411, 2.072, 14.26], [4.162, 2.96, 16.064], [2.283, 4.393, 13.071], [7.612, 7.002, 19.306], [0.234, 10.556, 15.142], [1.05, 9.88, 11.787], [9.515, 7.964, 19.043], [7.986, 0.691, 17.53], [4.108, 5.502, 13.204], [4.735, 6.44, 14.879], [7.719, 2.39, 15.226]]}, "notes_on_the_results": {"known_limit": "Where our DFT code holds a lanthanide's 4f shell in the core, it uses pslibrary's PAW files with an added f projector. That projector was set by agreement with VASP, so a repeat in VASP isn't wholly independent. "}, "run_times": ["melt and quench of 2 cells with the learned potential PET-MAD, 64 runs (166 atoms): 2,627 to 6,850 s each on 4 vCPUs (AMD EPYC, Intel Xeon).", "r²SCAN relaxation in our DFT code, 128 runs (166 atoms): 137 to 1,995 s each on 16 vCPUs (AMD EPYC, Intel Xeon).", "HSE06 single point in our DFT code, 4 runs (166 atoms): 693 to 1,357 s each on 16 vCPUs (AMD EPYC, Intel Xeon)."]}